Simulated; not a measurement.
{"formula": "Rb2AuF6", "space_group": "C2/m", "property": "magnetic ordering temperature, exchange couplings and magnons", "method": {"name": "r²SCAN fit to collinear orders' energies, with a classical Monte Carlo", "program": "The DFT code and UppASD 6.0.2", "known_error": "On insulators in our tests, it came within a quarter of the measured ordering temperature for 8 of 17, and was mostly too high."}, "notes": ["The couplings are from the energies of collinear orders, with the relaxed crystal held. 18 runs were made, in cells of up to 36 atoms. The k-meshes have 16 to 36 points.", "The magnons are from linear spin-wave theory without anisotropy.", "The Curie–Weiss temperature is much rougher than an ordering temperature, and can have the wrong sign where couplings compete.", "A coupling's neighbours are the number of such pairs that an atom of its first site has, on average.", "With the same couplings, quantum spins S would have mean-field and Curie–Weiss temperatures (S + 1)/S times as large as these classical ones.", "The values leave out spin–orbit coupling.", "The remaining notes are on the crystal's structure and ground state.", "r²SCAN can choose the wrong magnetic order, or give one to a crystal that really has none."], "caution": "Some of these results are doubtful; see the notes after them.", "structure": {"cell": {"a": 10.746, "b": 5.869, "c": 4.772, "beta": 89.87}, "sites": [["Rb", "4i", 0.3278, 0, 0.7151], ["Au", "2a", 0, 0, 0], ["F", "4i", 0.1755, 0, 0.2217], ["F", "8j", 0.0735, 0.2396, 0.7728]], "relaxed_in": "r²SCAN", "starting_structure": "a calculated one from the Alexandria database"}, "values": {"neel_temperature_K": 2.9, "mean_field_temperature_K": 6.2, "curie_weiss_temperature_K": -7.1, "model_keeps_the_order": true, "magnon_bandwidth_meV": 3.5, "fastest_magnon_speed_km_per_s": 2.8, "slowest_magnon_speed_km_per_s": 0.17, "mean_spins_with_what_they_induce_μB": {"Au": 1.0}, "chief_couplings": [{"pair": "Au–Au", "distance_Å": 4.77, "neighbours": 2, "spins": "parallel", "J_meV": 0.0}, {"pair": "Au–Au", "distance_Å": 5.87, "neighbours": 2, "spins": "parallel", "J_meV": -0.06}, {"pair": "Au–Au", "distance_Å": 6.12, "neighbours": 4, "spins": "opposed", "J_meV": -0.43}]}, "ground_state": {"method": "r²SCAN", "program": "dft", "energy_above_hull_meV_per_atom": 0, "magnetic_order": "antiferromagnetic"}, "notes_on_the_results": {"notes": ["They are fitted to E = −Σ J e·e over pairs of unit vectors, so a positive J favours parallel spins. There are 6 couplings, out to 7.8 Å, which take in those of longer bonds. Of the couplings, 3 are too small to tell from none, and taken as none. The fit misses the energies by 0.00 meV per spin, where those energies span 1.7 meV per spin.", "All of one atom's couplings add up to: Au +1.60 meV. In such a sum each counts as positive where it favours this order. In the model, parallel spins lie 1.7 meV per spin above this order, with the structure held.", "In the model this order is stable against every small turn, so no spiral, canting or other order lies lower.", "In one direction its order has next to no stiffness, since its layers or chains are hardly coupled or since couplings cancel, and a lone layer or chain of such spins never quite orders. So the Monte Carlo's figure is only an estimate: the temperature at which the order spreads across the finite sample that was simulated, or across one of its layers. Whether and where the real crystal orders would depend on its anisotropy and on quantum fluctuations, which are left out.", "The remaining notes are on the crystal's structure and ground state.", "Without a U, the gap in r²SCAN of a compound with moments on an open d shell can be several times too narrow."]}, "run_times": {"this_property": ["r²SCAN single point, 6 runs (18 atoms, 36 k-points, spin-polarised): 19 to 21 s each on 4 vCPUs (Intel Xeon), summing to 2.0 min.", "r²SCAN single point, 12 runs (spin-polarised): from 8 s (18 atoms, 32 k-points) to 24 s (36 atoms, 18 k-points) on 16 vCPUs, summing to 2.6 min.", "UppASD, classical Heisenberg Monte Carlo temperature scan with the model's ground state and spin waves (2 spins and 8 couplings per cell, supercells of some thousands of spins): 18 s on 16 vCPUs (Intel Xeon).", "Together these used 54 vCPU-minutes."]}}